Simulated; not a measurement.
{"subject": "A step of wet etching: the Ge–O bond of Ge(GeH₃)₂(OH)–OGeH₃, attacked in water by HF, with 3 further water molecules", "context": "The cluster is a free molecule that stands for one site of germanium's native oxide, with no lattice to hold it. The etchant is met in dilute HF. Clusters and etchants are crossed systematically, so this needn't be a workable etch, and one step's rate isn't a film's etch rate.", "cluster_smiles": "[OH][Ge:1]([GeH3])([GeH3])[O:2][GeH3]", "etchant_smiles": "[FH:3]", "numbered_atoms": "1 is the centre, 2 leaves it, and 3 or an atom like it attacks. Protons on N, O, S and halogens are free to move, so the names are of the starting forms.", "total_charge": 0, "method": {"search": "A learned potential (OrbMol-v2), with a correction for the solvent that we fitted to DFT, searched at random for the complexes, intermediates and saddles, with protons passing directly or by way of the other molecules. It kept only paths on which the named etchant breaks the named bond, though a water may bind the centre too, and which leave the cluster's other bonds whole. So an attack by another of the molecules, on another bond or on a capping group may be faster. Most of that search ran on a quicker network that we taught to copy the potential, which then refined the lowest. All structures are closed shells, so no path by way of radicals, or of the solid's own electrons and holes, was searched.", "structures_and_vibrations": "B3LYP-D4 in PySCF, in a C-PCM continuum of water with SMD's radii (but at least 2 Å for metals), then converged the lowest candidates, followed each saddle downhill to both its ends by relaxations in short steps, and gave the vibrations, by differences of its forces. Its basis is def2-SVP on H to F, and def2-TZVP on heavier atoms without the main groups' f functions, with diffuse functions on N, chalcogens and halogens. Every structure, vibration and energy here is from DFT or beyond. ", "energies": "Final energies are single points by PySCF, in the def2-TZVPD basis with density fitting, in SMD's continuum of water at 25 °C, with SMD18's radii for Br and I and at least 2 Å for each metal. Elements past Kr have def2's scalar-relativistic core potentials, and there is no other relativity, no spin–orbit coupling and no counterpoise correction. The second continuum is C-PCM, with 1.2 times the van der Waals radii (1.32 Å for H, and at least 2.4 Å for metals) and no surface tensions. The values in a vacuum are on the same structures. There most ions with two or more negative charges don't bind their last electrons, which only the basis holds in. CCSD(T) is a composite estimate of its basis limit in a vacuum, with ωB97M-V's solvation energy added: Hartree–Fock in quadruple zeta, MP2's correlation extrapolated from triple and quadruple zeta (both by PySCF), and Psi4's DLPNO-CCSD(T) less its local MP2 in triple zeta, with its normal cut-offs, but for a tight one on pairs and looser ones on triples. The bases are jun-cc-pV(n+d)Z for H, B to F and Al to Cl, cc-pwCVnZ for the d block, and aug-cc-pwCVnZ less its highest diffuse shell for the heavier p block, with core potentials from Cu on. The d block's outer cores and the heavier p block's d shells are correlated, and other cores are frozen. On 14 small reactions of ours, the local approximation was 0.014 eV (0.6% of their mean size) from canonical CCSD(T) on average, and at most 0.04 eV (3%), and bound every complex a little too weakly.", "charges_and_bond_orders": "Charges, Wiberg's bond orders (both in intrinsic atomic orbitals) and frontier levels are ωB97M-V's in SMD. Atoms are numbered by their lines in that point's own structure, and angles are in degrees.", "free_energies": "A free energy adds to each method's energy the zero-point and thermal terms of a rigid rotor and harmonic oscillator, with Grimme's free-rotor entropy for soft modes, at 1 mol/L. Each state is the lowest arrangement that was found for it, with no symmetry number or entropy of conformers, so values are for one bond. Changes of conformer and of hydrogen bonds, the moves of protons away from an intermediate's centre or within the reactants' and products' complexes, and a metal's uptake of water are all taken to be fast.", "barriers_and_rates": "The barrier is the largest rise in free energy along the path, from the separate reactants, their complex, or any intermediate that is reached before that rise's top. B3LYP-D4, with estimated thermal terms, judges which minima off the path are so reached. But where such a minimum seemed deep enough to raise the barrier, and its way in lay within about 30 kJ/mol of that top, ωB97M-V at 25 °C settles it for all methods. Every method's barrier is along the path that is lowest by ωB97M-V, which needn't be its own lowest. Rates are Eyring's, with no tunnelling or recrossing. The continuum is that of pure water at 25 °C at every temperature, which is a rough stand-in for a hot or concentrated bath, and its own entropy is counted in the energy. Bringing molecules together costs a gas's entropy here, so a barrier from the separate reactants probably grows too fast with temperature, by roughly 15 kJ/mol in 100 K, and these rates give no reliable activation energy."}, "known_errors": "These calculations missed their check against measurements, in every method. On 31 measured rates of molecules in water, ωB97M-V's barriers are 13 kJ/mol (17%) off on average, which is over a hundredfold in rate. It orders 49 of 53 clearly different pairs of molecules' rates rightly, but its differences are about as far off as the measured ones are large. Against 19 etch rates of Si, Ge and their compounds, each taken as one site's barrier, it's 27 kJ/mol (30%) off, and orders only 16 of 21 clear pairs rightly, so it doesn't predict selectivities. Its 22 activation energies are 30 kJ/mol (51%) too low on average. No molecule tested an oxidation, fluoride's attack on Si, or any bond of Si or Ge but Si–O, and nothing tested HfO₂, ZrO₂, a low-k film or any III–V compound but AlN. In our own tests, three new searches in place of the one, with an earlier and less thorough way of following them up, moved 102 barriers by 4 kJ/mol (6%) on average, 13 of them by over 10, and by at most 26. Converging and vibrating the structures again in a triple-zeta basis on every atom moved 21 smaller cases' barriers by 1.2 kJ/mol (1.4%) on average, and by at most 4. The forces leave out the grid's response. Adding it, on a finer grid, moved 34 structures' free energies by 0.3 kJ/mol on average (0.4% of a typical barrier), and by at most 3.", "separate_reactants": {"about": "The zero of every level is the cluster alone at 1 mol/L, and the etchant together with its waters at 1 mol/L, each in the continuum.", "cluster": {"centre": "Ge2", "centre's_charge": 0.92, "centre's_neighbours": [{"atoms": "Ge2–O5", "group": "O(Ge), which leaves", "length_ang": 1.813, "bond_order": 0.76, "charge": -0.95, "hydrogen_bonds_accepted": 0}, {"atoms": "Ge2–O1", "group": "OH", "length_ang": 1.835, "bond_order": 0.73, "charge": -0.89, "hydrogen_bonds_accepted": 0, "angle_from_the_leaving_atom": 105}, {"atoms": "Ge2–Ge3", "group": "GeH₃", "length_ang": 2.453, "bond_order": 0.92, "charge": 0.24, "angle_from_the_leaving_atom": 111}, {"atoms": "Ge2–Ge4", "group": "GeH₃", "length_ang": 2.439, "bond_order": 0.94, "charge": 0.28, "angle_from_the_leaving_atom": 105}], "highest_filled_eV": -9.045, "lowest_empty_eV": 0.927}, "etchant_with_its_waters": {"molecules": "HF + 3 H₂O", "highest_filled_eV": -11.694}}, "mechanism": "associative: the centre takes a new group, and the bond breaks afterwards", "lowest_path_found": [{"point": "the reactants' complex", "molecules": "Ge₄H₁₀O₂ + HF + 3 H₂O", "free_energy_at_25_C_kJ_per_mol": {"ωB97M-V": 14.4, "PBE0-D3(BJ)": 7.0, "r²SCAN-D4": 7.0, "LC-ωPBE-D3(BJ)": 12.0, "ωB97M-V in C-PCM": 17.3}, "energy_without_thermal_terms_by_ωB97M-V_kJ_per_mol": -42.0, "centre": "Ge2", "centre's_charge": 0.91, "centre's_neighbours": [{"atoms": "Ge2–O5", "group": "O(Ge), which leaves", "length_ang": 1.833, "bond_order": 0.7, "charge": -0.91, "hydrogen_bonds_accepted": 1}, {"atoms": "Ge2–O1", "group": "OH", "length_ang": 1.822, "bond_order": 0.76, "charge": -0.84, "hydrogen_bonds_accepted": 1, "angle_from_the_leaving_atom": 102}, {"atoms": "Ge2–Ge3", "group": "GeH₃", "length_ang": 2.442, "bond_order": 0.94, "charge": 0.27, "angle_from_the_leaving_atom": 108}, {"atoms": "Ge2–Ge4", "group": "GeH₃", "length_ang": 2.449, "bond_order": 0.93, "charge": 0.26, "angle_from_the_leaving_atom": 108}], "imaginary_modes_counted_as_real_per_cm": ["8i"]}, {"point": "saddle 1", "what": "Between the two ends of its descents, Ge2–F7 forms and H27 moves from O10 to O5.", "unstable_mode_per_cm": "552i", "that_mode_mostly_changes": ["O10–H27", "O5–H27"], "free_energy_at_25_C_kJ_per_mol": {"ωB97M-V": 50.2, "PBE0-D3(BJ)": 53.1, "r²SCAN-D4": 44.7, "LC-ωPBE-D3(BJ)": 51.9, "ωB97M-V in C-PCM": 53.4}, "energy_without_thermal_terms_by_ωB97M-V_kJ_per_mol": -1.4, "centre": "Ge2", "centre's_charge": 0.92, "centre's_neighbours": [{"atoms": "Ge2–O5", "group": "OH(Ge), which leaves", "length_ang": 1.884, "bond_order": 0.61, "charge": -0.82, "hydrogen_bonds_accepted": 0}, {"atoms": "Ge2–O1", "group": "OH", "length_ang": 1.895, "bond_order": 0.62, "charge": -0.92, "hydrogen_bonds_accepted": 0, "angle_from_the_leaving_atom": 94}, {"atoms": "Ge2–Ge3", "group": "GeH₃", "length_ang": 2.432, "bond_order": 0.94, "charge": 0.28, "angle_from_the_leaving_atom": 111}, {"atoms": "Ge2–Ge4", "group": "GeH₃", "length_ang": 2.437, "bond_order": 0.94, "charge": 0.27, "angle_from_the_leaving_atom": 111}, {"atoms": "Ge2–F7", "group": "F", "length_ang": 2.203, "bond_order": 0.24, "charge": -0.69, "hydrogen_bonds_accepted": 1, "angle_from_the_leaving_atom": 84}], "other_changing_bonds": [{"atoms": "O5–H27", "length_ang": 1.201, "bond_order": 0.42}, {"atoms": "O10–H27", "length_ang": 1.211, "bond_order": 0.41}]}, {"point": "intermediate 1", "what": "an adduct", "molecules": "Ge₄H₁₁O₂F + 3 H₂O", "free_energy_at_25_C_kJ_per_mol": {"ωB97M-V": 13.6, "PBE0-D3(BJ)": 23.2, "r²SCAN-D4": 18.5, "LC-ωPBE-D3(BJ)": 20.7, "ωB97M-V in C-PCM": 19.0}, "energy_without_thermal_terms_by_ωB97M-V_kJ_per_mol": -51.3, "centre": "Ge2", "centre's_charge": 0.94, "centre's_neighbours": [{"atoms": "Ge2–O5", "group": "OH(Ge), which leaves", "length_ang": 2.46, "bond_order": 0.18, "charge": -0.84, "hydrogen_bonds_accepted": 0}, {"atoms": "Ge2–O1", "group": "OH", "length_ang": 1.837, "bond_order": 0.71, "charge": -0.83, "hydrogen_bonds_accepted": 1, "angle_from_the_leaving_atom": 79}, {"atoms": "Ge2–Ge3", "group": "GeH₃", "length_ang": 2.446, "bond_order": 0.93, "charge": 0.27, "angle_from_the_leaving_atom": 83}, {"atoms": "Ge2–Ge4", "group": "GeH₃", "length_ang": 2.447, "bond_order": 0.94, "charge": 0.28, "angle_from_the_leaving_atom": 89}, {"atoms": "Ge2–F7", "group": "F", "length_ang": 1.877, "bond_order": 0.49, "charge": -0.62, "hydrogen_bonds_accepted": 1, "angle_from_the_leaving_atom": 168}]}, {"point": "saddle 2", "what": "Between the two ends of its descents, Ge2–O5 breaks.", "unstable_mode_per_cm": "125i", "that_mode_mostly_changes": ["Ge2–O5"], "free_energy_at_25_C_kJ_per_mol": {"ωB97M-V": 15.0, "PBE0-D3(BJ)": 24.1, "r²SCAN-D4": 21.6, "LC-ωPBE-D3(BJ)": 19.9, "ωB97M-V in C-PCM": 19.7}, "energy_without_thermal_terms_by_ωB97M-V_kJ_per_mol": -44.2, "centre": "Ge2", "centre's_charge": 0.94, "centre's_neighbours": [{"atoms": "Ge2–O5", "group": "OH(Ge), which leaves", "length_ang": 2.628, "bond_order": 0.13, "charge": -0.82, "hydrogen_bonds_accepted": 1}, {"atoms": "Ge2–O1", "group": "OH", "length_ang": 1.831, "bond_order": 0.72, "charge": -0.82, "hydrogen_bonds_accepted": 1, "angle_from_the_leaving_atom": 79}, {"atoms": "Ge2–Ge3", "group": "GeH₃", "length_ang": 2.451, "bond_order": 0.93, "charge": 0.27, "angle_from_the_leaving_atom": 86}, {"atoms": "Ge2–Ge4", "group": "GeH₃", "length_ang": 2.447, "bond_order": 0.94, "charge": 0.28, "angle_from_the_leaving_atom": 84}, {"atoms": "Ge2–F7", "group": "F", "length_ang": 1.859, "bond_order": 0.52, "charge": -0.64, "hydrogen_bonds_accepted": 0, "angle_from_the_leaving_atom": 175}]}, {"point": "the products' complex", "molecules": "Ge₃H₇OF + GeH₄O + 3 H₂O", "free_energy_at_25_C_kJ_per_mol": {"ωB97M-V": 6.6, "PBE0-D3(BJ)": 7.1, "r²SCAN-D4": 8.7, "LC-ωPBE-D3(BJ)": 8.2, "ωB97M-V in C-PCM": 14.6}, "energy_without_thermal_terms_by_ωB97M-V_kJ_per_mol": -55.3, "centre": "Ge2", "centre's_charge": 0.96, "centre's_neighbours": [{"atoms": "Ge2–O5", "group": "OH(Ge), which leaves", "length_ang": 4.224, "bond_order": 0, "charge": -0.86, "hydrogen_bonds_accepted": 1}, {"atoms": "Ge2–O1", "group": "OH", "length_ang": 1.811, "bond_order": 0.78, "charge": -0.85, "hydrogen_bonds_accepted": 1}, {"atoms": "Ge2–Ge3", "group": "GeH₃", "length_ang": 2.449, "bond_order": 0.94, "charge": 0.28}, {"atoms": "Ge2–Ge4", "group": "GeH₃", "length_ang": 2.453, "bond_order": 0.93, "charge": 0.27}, {"atoms": "Ge2–F7", "group": "F", "length_ang": 1.826, "bond_order": 0.57, "charge": -0.61, "hydrogen_bonds_accepted": 0}]}], "barrier": {"at_25_C_kJ_per_mol": {"ωB97M-V": 50.2, "PBE0-D3(BJ)": 53.1, "r²SCAN-D4": 44.7, "LC-ωPBE-D3(BJ)": 51.9, "ωB97M-V in C-PCM": 53.4}, "range_over_the_methods_kJ_per_mol": 8.7, "that_range_as_percent_of_ωB97M-V's_barrier": 17, "by_ωB97M-V_it_runs": "from the separate reactants to saddle 1", "its_parts_by_ωB97M-V_kJ_per_mol": {"energy_in_a_vacuum": 10.8, "the_continuum": -12.2, "zero_point_energy": -1.4, "thermal_enthalpy": 0.7, "minus_T_times_entropy": 52.3}, "the_same_rise_by_the_structures'_B3LYP-D4_kJ_per_mol": 47.5}, "rates": [{"celsius": 25, "barrier_by_ωB97M-V_kJ_per_mol": 50.2, "log10_of_the_rate_per_second_with_1_mol_per_L_of_etchant": {"ωB97M-V": 4.0, "PBE0-D3(BJ)": 3.5, "r²SCAN-D4": 5.0, "LC-ωPBE-D3(BJ)": 3.7, "ωB97M-V in C-PCM": 3.4}, "log10_of_the_dilute_rate_constant_from_the_separate_reactants_by_ωB97M-V_L_per_mol_s": 4.0}, {"celsius": 80, "barrier_by_ωB97M-V_kJ_per_mol": 60.2, "log10_of_the_rate_per_second_with_1_mol_per_L_of_etchant": {"ωB97M-V": 4.0, "PBE0-D3(BJ)": 3.5, "r²SCAN-D4": 4.8, "LC-ωPBE-D3(BJ)": 3.7, "ωB97M-V in C-PCM": 3.5}}], "another_path": {"mechanism": "associative: the centre takes a new group, and the bond breaks afterwards", "points": ["the reactants' complex", {"point": "saddle 3", "what": "Between the two ends of its descents, Ge2–F7 forms, H21 moves from O9 to O1 and H24 moves from F7 to O9.", "unstable_mode_per_cm": "510i", "that_mode_mostly_changes": ["O9–H21", "O1–H21"], "free_energy_at_25_C_kJ_per_mol": {"ωB97M-V": 52.6, "PBE0-D3(BJ)": 48.9, "r²SCAN-D4": 43.1, "LC-ωPBE-D3(BJ)": 49.7, "ωB97M-V in C-PCM": 56.8}, "energy_without_thermal_terms_by_ωB97M-V_kJ_per_mol": -1.9, "centre": "Ge2", "centre's_charge": 0.88, "centre's_neighbours": [{"atoms": "Ge2–O5", "group": "O(Ge), which leaves", "length_ang": 1.818, "bond_order": 0.75, "charge": -0.9, "hydrogen_bonds_accepted": 1}, {"atoms": "Ge2–O1", "group": "OH₂", "length_ang": 1.905, "bond_order": 0.6, "charge": -0.73, "hydrogen_bonds_accepted": 0, "angle_from_the_leaving_atom": 98}, {"atoms": "Ge2–Ge3", "group": "GeH₃", "length_ang": 2.442, "bond_order": 0.94, "charge": 0.3, "angle_from_the_leaving_atom": 106}, {"atoms": "Ge2–Ge4", "group": "GeH₃", "length_ang": 2.444, "bond_order": 0.94, "charge": 0.3, "angle_from_the_leaving_atom": 112}, {"atoms": "Ge2–F7", "group": "F", "length_ang": 2.97, "bond_order": 0.05, "charge": -0.73, "hydrogen_bonds_accepted": 1, "angle_from_the_leaving_atom": 177}], "other_changing_bonds": [{"atoms": "O1–H21", "length_ang": 1.137, "bond_order": 0.49}, {"atoms": "F7–H24", "length_ang": 1.298, "bond_order": 0.28}, {"atoms": "O9–H21", "length_ang": 1.296, "bond_order": 0.35}, {"atoms": "O9–H24", "length_ang": 1.089, "bond_order": 0.56}]}, {"point": "intermediate 2", "what": "an adduct", "molecules": "Ge₄H₁₁O₂F + 3 H₂O", "free_energy_at_25_C_kJ_per_mol": {"ωB97M-V": 52.2, "PBE0-D3(BJ)": 56.8, "r²SCAN-D4": 48.4, "LC-ωPBE-D3(BJ)": 57.2, "ωB97M-V in C-PCM": 51.8}, "energy_without_thermal_terms_by_ωB97M-V_kJ_per_mol": -15.5, "centre": "Ge2", "centre's_charge": 0.91, "centre's_neighbours": [{"atoms": "Ge2–O5", "group": "O(Ge), which leaves", "length_ang": 1.885, "bond_order": 0.63, "charge": -0.94, "hydrogen_bonds_accepted": 1}, {"atoms": "Ge2–O1", "group": "OH₂", "length_ang": 1.951, "bond_order": 0.53, "charge": -0.68, "hydrogen_bonds_accepted": 0, "angle_from_the_leaving_atom": 89}, {"atoms": "Ge2–Ge3", "group": "GeH₃", "length_ang": 2.439, "bond_order": 0.94, "charge": 0.29, "angle_from_the_leaving_atom": 104}, {"atoms": "Ge2–Ge4", "group": "GeH₃", "length_ang": 2.436, "bond_order": 0.94, "charge": 0.29, "angle_from_the_leaving_atom": 99}, {"atoms": "Ge2–F7", "group": "F", "length_ang": 2.166, "bond_order": 0.26, "charge": -0.69, "hydrogen_bonds_accepted": 1, "angle_from_the_leaving_atom": 170}]}, {"point": "saddle 4", "what": "Between the two ends of its descents, H11 moves from O1 to O10, H22 moves from O8 to O5 and H27 moves from O10 to O8.", "unstable_mode_per_cm": "552i", "that_mode_mostly_changes": ["O8–H27", "O10–H27"], "free_energy_at_25_C_kJ_per_mol": {"ωB97M-V": 57.7, "PBE0-D3(BJ)": 56.7, "r²SCAN-D4": 46.3, "LC-ωPBE-D3(BJ)": 56.7, "ωB97M-V in C-PCM": 68.1}, "energy_without_thermal_terms_by_ωB97M-V_kJ_per_mol": 0.0, "centre": "Ge2", "centre's_charge": 0.93, "centre's_neighbours": [{"atoms": "Ge2–O5", "group": "O(Ge), which leaves", "length_ang": 1.919, "bond_order": 0.57, "charge": -0.92, "hydrogen_bonds_accepted": 1}, {"atoms": "Ge2–O1", "group": "OH", "length_ang": 1.866, "bond_order": 0.65, "charge": -0.81, "hydrogen_bonds_accepted": 1, "angle_from_the_leaving_atom": 91}, {"atoms": "Ge2–Ge3", "group": "GeH₃", "length_ang": 2.44, "bond_order": 0.93, "charge": 0.26, "angle_from_the_leaving_atom": 98}, {"atoms": "Ge2–Ge4", "group": "GeH₃", "length_ang": 2.441, "bond_order": 0.93, "charge": 0.26, "angle_from_the_leaving_atom": 102}, {"atoms": "Ge2–F7", "group": "F", "length_ang": 2.153, "bond_order": 0.26, "charge": -0.69, "hydrogen_bonds_accepted": 1, "angle_from_the_leaving_atom": 171}], "other_changing_bonds": [{"atoms": "O1–H11", "length_ang": 1.523, "bond_order": 0.19}, {"atoms": "O5–H22", "length_ang": 1.529, "bond_order": 0.19}, {"atoms": "O8–H22", "length_ang": 1.033, "bond_order": 0.65}, {"atoms": "O8–H27", "length_ang": 1.249, "bond_order": 0.38}, {"atoms": "O10–H11", "length_ang": 1.034, "bond_order": 0.64}, {"atoms": "O10–H27", "length_ang": 1.173, "bond_order": 0.46}]}, "intermediate 1", "saddle 2", "the products' complex"], "barrier_at_25_C_kJ_per_mol": {"ωB97M-V": 57.7, "PBE0-D3(BJ)": 56.8, "r²SCAN-D4": 48.4, "LC-ωPBE-D3(BJ)": 57.2, "ωB97M-V in C-PCM": 68.1}}, "net_reaction": {"about": "That bond's reaction with the neutral reagent, between separate molecules in the continuum with no explicit water, each at 1 mol/L but for water, which is pure. Against eight measured equilibria, ωB97M-V's net reactions are 28 kJ/mol (109%) too favourable for the four in which HF replaces a borate's OH, and 6 (47%) off on average for the rest. Against the NBS tables (Wagman et al., J. Phys. Chem. Ref. Data 11, Suppl. 2, 1982), ωB97M-V in SMD hydrates a lone HF 14 kJ/mol (43%) too weakly, and a water 4 kJ/mol (16%) too strongly, which by itself makes the side with HF too high.", "smiles": "F + [OH][Ge]([GeH3])([GeH3])[O][GeH3] >> [OH][GeH3] + [OH][Ge]([F])([GeH3])[GeH3]", "free_energy_at_25_C_kJ_per_mol": {"ωB97M-V": -38.5, "PBE0-D3(BJ)": -35.3, "r²SCAN-D4": -39.5, "LC-ωPBE-D3(BJ)": -34.8, "CCSD(T)": -31.4, "ωB97M-V in C-PCM": -32.2}, "energy_without_thermal_terms_by_ωB97M-V_kJ_per_mol": -30.9}, "other_saddles_or_held_points": {"about": "These are the structures' own B3LYP-D4 energies, with no thermal terms, above the reactants' complex. None is on the paths above.", "list": [{"between": ["intermediate 2", "an adduct"], "is_a_saddle": true, "energy_kJ_per_mol": 47.8, "changing_bonds_ang": ["O–H 1.21", "O–H 1.21"]}, {"between": ["intermediate 1", "an adduct"], "is_a_saddle": true, "energy_kJ_per_mol": 49.1, "changing_bonds_ang": ["O–H 1.23", "O–H 1.19"]}, {"between": ["the products' complex", "intermediate 2"], "is_a_saddle": true, "energy_kJ_per_mol": 53.8, "changing_bonds_ang": ["O–H 1.50", "Ge–O 2.00", "O–H 1.52", "O–H 1.04", "O–H 1.26", "O–H 1.04", "O–H 1.16"]}]}, "starts_in_the_search": 9182, "series": ["Ge–OGeH₃, with GeH₃ or OH on the centre, in which what changes is the number of OH groups on the centre", "Ge(GeH₃)₂(OH)–OGeH₃ with each etchant"], "structures_ang": {"the separate cluster": ["O 1.586 -0.625 1.327", "Ge 0.327 0.317 0.381", "Ge 1.008 0.355 -1.976", "Ge 0.019 2.385 1.636", "O -1.219 -0.607 0.584", "Ge -1.662 -2.216 -0.129", "H 1.967 -1.343 0.797", "H 1.579 -1.018 -2.381", "H -0.203 0.690 -2.867", "H 2.093 1.432 -2.166", "H 1.298 3.238 1.549", "H -0.282 2.057 3.111", "H -1.160 3.172 1.034", "H -3.175 -2.339 0.105", "H -0.875 -3.307 0.620", "H -1.300 -2.191 -1.625"], "the reactants' complex": ["O 0.107 -1.674 0.357", "Ge -0.486 -0.522 -0.924", "Ge -2.882 -0.960 -1.102", "Ge 1.050 -0.611 -2.829", "O -0.276 1.107 -0.109", "Ge -0.445 2.758 -0.863", "F 2.574 0.641 2.586", "O 0.245 1.050 2.477", "O 2.800 -1.246 0.643", "O -0.939 -1.355 2.827", "H 1.087 -1.585 0.478", "H -3.536 0.135 -1.963", "H -3.124 -2.336 -1.748", "H -3.490 -0.936 0.313", "H 2.453 -0.178 -2.358", "H 0.568 0.333 -3.945", "H 1.108 -2.052 -3.366", "H -1.882 2.885 -1.395", "H -0.157 3.722 0.295", "H 0.593 2.860 -1.992", "H 1.512 0.831 2.553", "H -0.225 0.218 2.755", "H 0.035 1.117 1.498", "H 3.034 -0.794 -0.183", "H 2.804 -0.540 1.329", "H -0.623 -1.557 1.906", "H -1.905 -1.311 2.759"], "saddle 1": ["O 0.647 2.588 -0.335", "Ge 0.088 0.904 -0.998", "Ge 1.153 1.089 -3.177", "Ge -2.255 0.859 -0.328", "O 1.166 -0.061 0.208", "Ge 2.790 0.564 0.827", "F -0.404 -1.089 -1.799", "O -1.095 -3.075 -0.373", "O -1.517 -0.612 3.254", "O 0.171 -1.805 1.545", "H 0.246 2.783 0.526", "H 2.203 -0.030 -3.320", "H 1.851 2.455 -3.356", "H 0.098 0.925 -4.288", "H -3.144 0.951 -1.584", "H -2.576 2.057 0.592", "H -2.588 -0.445 0.418", "H 3.490 1.173 -0.390", "H 3.465 -0.714 1.342", "H 2.517 1.575 1.947", "H -0.878 -2.310 -0.992", "H -0.377 -2.359 0.907", "H -2.059 -3.069 -0.280", "H -1.064 0.000 3.856", "H -2.125 -0.053 2.744", "H -0.464 -1.374 2.184", "H 0.661 -0.927 0.870"], "intermediate 1": ["O 0.457 -1.777 0.362", "Ge 1.191 -0.227 -0.296", "Ge 0.509 1.884 0.735", "Ge 2.091 -0.541 -2.550", "O -1.066 -0.131 -1.269", "Ge -1.656 0.994 -2.589", "F 2.742 -0.515 0.721", "O -2.732 -0.288 0.893", "O -0.786 -1.227 2.680", "O 1.877 -0.334 3.405", "H -0.268 -2.056 -0.220", "H -0.600 1.654 1.771", "H 1.732 2.531 1.412", "H -0.008 2.810 -0.380", "H 2.591 0.809 -3.091", "H 3.267 -1.532 -2.462", "H 0.996 -1.100 -3.473", "H -2.583 2.023 -1.925", "H -0.380 1.621 -3.160", "H -2.391 0.126 -3.622", "H -1.704 -0.173 -0.509", "H -3.016 0.603 1.147", "H -2.128 -0.576 1.616", "H -1.034 -2.032 3.160", "H -0.317 -1.539 1.861", "H 2.271 -0.403 2.513", "H 0.946 -0.604 3.270"], "saddle 2": ["O -0.448 1.924 0.472", "Ge 0.737 1.221 -0.732", "Ge 2.977 0.787 0.161", "Ge -0.443 0.161 -2.596", "O 0.014 -0.945 0.569", "Ge 0.018 -0.823 2.399", "F 1.146 2.839 -1.552", "O 1.720 -2.758 -0.587", "O -2.582 -1.389 -0.110", "O -3.072 1.259 0.328", "H -2.133 1.563 0.418", "H 3.075 -0.552 0.904", "H 3.334 1.945 1.113", "H 3.944 0.795 -1.038", "H -0.392 -1.369 -2.504", "H 0.258 0.631 -3.885", "H -1.901 0.650 -2.595", "H -1.401 -0.424 2.826", "H 0.419 -2.207 2.934", "H 1.062 0.246 2.733", "H -2.708 -1.564 -1.055", "H -0.903 -1.167 0.259", "H 2.607 -2.428 -0.382", "H -0.125 2.751 0.863", "H -2.852 -0.444 0.017", "H -3.468 1.403 1.200", "H 1.115 -2.102 -0.162"], "the products' complex": ["O 0.020 2.016 -0.252", "Ge 1.211 0.999 -1.162", "Ge 0.089 0.224 -3.196", "Ge 2.591 -0.364 0.340", "O -1.736 -1.229 0.886", "Ge -1.073 -2.530 -0.203", "F 2.368 2.280 -1.760", "O -0.492 -0.373 3.115", "O 0.567 2.027 2.389", "O -2.516 1.063 -0.389", "H -2.052 -0.431 0.388", "H -1.329 -0.257 -2.852", "H 0.025 1.398 -4.191", "H 0.904 -0.932 -3.801", "H 3.611 0.561 1.028", "H 3.326 -1.416 -0.508", "H 1.706 -1.054 1.386", "H -2.173 -2.905 -1.211", "H 0.183 -2.008 -0.916", "H -0.748 -3.673 0.767", "H 0.256 -0.970 3.264", "H 0.091 2.716 2.876", "H 0.173 1.169 2.698", "H -0.930 -0.718 2.291", "H 0.229 2.068 0.720", "H -2.691 0.870 -1.323", "H -1.612 1.470 -0.384"], "saddle 3": ["O -1.292 -0.048 0.418", "Ge 0.572 -0.412 0.267", "Ge 1.751 1.707 0.549", "Ge 0.905 -2.422 1.615", "O 0.628 -0.783 -1.513", "Ge -0.025 -2.256 -2.371", "F 0.518 0.315 3.145", "O 0.142 1.502 -2.894", "O -1.828 0.354 2.750", "O -1.913 1.950 -1.169", "H -1.567 0.733 -0.165", "H 2.926 1.517 1.521", "H 0.763 2.749 1.099", "H 2.290 2.179 -0.817", "H -0.325 -2.646 2.509", "H 2.174 -2.249 2.464", "H 1.083 -3.627 0.668", "H 1.172 -3.182 -2.637", "H -0.638 -1.709 -3.668", "H -1.070 -2.910 -1.454", "H -1.627 0.162 1.484", "H 0.389 0.655 -2.440", "H 0.880 2.101 -2.708", "H -0.773 0.373 3.020", "H -2.172 1.251 2.880", "H -1.175 1.893 -1.832", "H -1.787 2.799 -0.718"], "intermediate 2": ["O 1.149 0.411 0.466", "Ge -0.703 0.634 -0.105", "Ge -1.897 2.070 1.464", "Ge -1.003 0.265 -2.495", "O -1.061 -1.108 0.520", "Ge -0.818 -1.707 2.213", "F 0.056 2.540 -0.798", "O -0.014 -2.989 -1.080", "O 2.442 2.668 0.061", "O 2.273 -1.647 -0.585", "H 1.613 -0.416 0.071", "H -0.878 2.817 2.344", "H -2.715 3.090 0.651", "H -2.851 1.253 2.358", "H -1.845 1.415 -3.076", "H 0.385 0.264 -3.161", "H -1.708 -1.076 -2.783", "H -2.082 -2.503 2.580", "H 0.430 -2.609 2.205", "H -0.622 -0.490 3.135", "H 1.562 2.838 -0.380", "H -0.498 -2.309 -0.534", "H -0.348 -2.870 -1.982", "H 1.754 1.207 0.337", "H 3.094 2.633 -0.656", "H 2.786 -2.158 0.060", "H 1.499 -2.224 -0.827"], "saddle 4": ["O 1.613 -0.027 0.612", "Ge -0.123 0.516 0.196", "Ge -0.640 0.510 -2.189", "Ge -1.222 1.894 1.885", "O -0.795 -1.231 0.618", "Ge -0.696 -1.998 2.260", "F 0.949 2.332 -0.236", "O 0.102 -2.894 -1.096", "O -0.182 4.354 -1.453", "O 2.339 -2.037 -0.780", "H 2.126 -1.215 -0.192", "H -1.461 -0.730 -2.604", "H -1.447 1.774 -2.547", "H 0.676 0.523 -2.993", "H -1.849 3.117 1.188", "H -2.334 1.122 2.625", "H -0.187 2.390 2.914", "H -0.274 -0.914 3.267", "H -2.095 -2.556 2.575", "H 0.351 -3.123 2.173", "H -0.822 3.946 -2.055", "H -0.364 -2.247 -0.440", "H -0.232 -2.677 -1.982", "H 2.181 0.750 0.473", "H 0.239 3.582 -0.990", "H 2.860 -2.654 -0.240", "H 1.285 -2.509 -0.987"]}, "run_times": ["search by a learned potential (OrbMol-v2) plus a model of solvation (27 atoms): 741 s on 32 vCPUs (AMD EPYC).", "convergence of saddles, with the descents to their ends, by B3LYP-D4 in C-PCM water, in PySCF, 7 runs (27 atoms): 541 to 1,425 s each on 16 vCPUs (AMD EPYC, Intel Xeon).", "relaxation of the lowest candidates by B3LYP-D4 in C-PCM water, in PySCF, 4 runs (27 atoms): 622 to 869 s each on 16 vCPUs (AMD EPYC, Intel Xeon).", "vibrations by B3LYP-D4 in C-PCM water, in PySCF, 8 runs (27 atoms): 720 to 1,132 s each on 32 vCPUs (AMD EPYC, Intel Xeon).", "def2-TZVPD single points in PySCF, in four functionals in SMD water, and in ωB97M-V also in C-PCM and a vacuum, 11 runs (27 atoms): 549 to 892 s each on 8 vCPUs (AMD EPYC, Intel Xeon).", "search by a learned potential (OrbMol-v2) plus a model of solvation, 3 runs (11 to 16 atoms): 44 to 238 s each on 16 vCPUs (AMD EPYC, Intel Xeon).", "relaxation of the lowest candidates by B3LYP-D4 in C-PCM water, in PySCF (16 atoms): 295 s on 8 vCPUs (AMD EPYC).", "vibrations by B3LYP-D4 in C-PCM water, in PySCF, 2 runs (12 to 16 atoms): 124 to 342 s each on 16 vCPUs (AMD EPYC).", "relaxation of the lowest candidates by B3LYP-D4 in C-PCM water, in PySCF, 4 runs (2 to 12 atoms): 12 to 145 s each on 4 vCPUs (AMD EPYC).", "vibrations by B3LYP-D4 in C-PCM water, in PySCF, 3 runs (2 to 11 atoms): 7 to 113 s each on 4 vCPUs (AMD EPYC).", "search by a learned potential (OrbMol-v2) plus a model of solvation, 2 runs (2 to 6 atoms): 11 to 14 s each on 4 vCPUs (AMD EPYC).", "def2-TZVPD single points in PySCF, in four functionals in SMD water, and in ωB97M-V also in C-PCM and a vacuum, 5 runs (2 to 16 atoms): 11 to 403 s each on 4 vCPUs (AMD EPYC)."]}